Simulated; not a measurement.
{"formula": "Ca3TaNb3N8", "space_group": "R-3m", "property": "Bader charges", "method": {"name": "r²SCAN, with Bader's analysis of the density", "program": "our DFT code", "known_error": "In our tests on over 100 crystals, our DFT code's and VASP's mean charges of an element differed by 0.01 e in the median, and by about 0.3 e at most, in perchlorates, where our DFT code's match a calculation with all the electrons."}, "notes": ["Sites are numbered by element in the order of the structure's list, and are given only where an element's atoms differ by 0.05 e or more.", "A Bader charge is not an oxidation state: in a salt it's usually smaller, and in an alloy it also counts how the atoms share the space.", "Our own script averages the atoms' charges, and gives any maximum of the density on a bond between two like atoms of a non-metal or metalloid to those atoms.", "Electrons between the atoms, as in an electride, count as an atom's unless the density has a maximum there.", "The values leave out spin–orbit coupling."], "structure": {"cell": {"a": 6.26, "c": 16.848}, "sites": [["Ca", "9d", 0.5, 0, 0.5], ["Ta", "3a", 0, 0, 0], ["Nb", "9e", 0.5, 0, 0], ["N", "6c", 0, 0, 0.2609], ["N", "18h", 0.1636, 0.8364, 0.0669]], "relaxed_in": "r²SCAN", "starting_structure": "a calculated one from the Alexandria database"}, "values": {"mean_charges_e": {"Ca": 1.43, "Ta": 2.51, "Nb": 2.28, "N": -1.7}, "charges_of_unlike_sites_e": {"N1": -1.76, "N2": -1.69}, "mean_basin_volumes_Å3": {"Ca": 11.6, "Ta": 9.7, "Nb": 10.5, "N": 14.3}}, "ground_state": {"method": "r²SCAN", "program": "our DFT code", "energy_above_hull_meV_per_atom": 37, "magnetic_order": "none"}, "run_times": {"this_property": ["Our DFT code, r²SCAN single point with Bader charges (15 atoms, 448 k-points): 27 s on 4 vCPUs (AMD EPYC)."]}}